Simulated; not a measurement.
{"formula": "AgCuAl2O4", "space_group": "P-6m2", "property": "surface energy and band edges", "of": {"face": "(1 0 -1 1)", "terminations": ["O, with Cu (out of CuO) at 0.38 Å and Al at 0.61 Å beneath it as cut", "O (out of CuO), with Al at 1.01 Å beneath it as cut"]}, "method": {"name": "r²SCAN on a slab", "program": "dft"}, "notes": ["The cut isn't flat, but goes round some atoms.", "The cut breaks 11.6 Al–O (1.91 Å), 5.8 Ag–Ag (2.86 Å), 5.8 Cu–Cu (2.86 Å) and 2.9 Ag–O (2.11 Å) bonds per nm², for the two new faces together.", "The Ag–Ag and Cu–Cu pairs were taken for bonds by their distances alone. Here those atoms are at most weakly bonded to each other, so those pairs are better read as contacts.", "The slab's two sides differ, so its energy and stress are their means, and any pair of numbers is in the order of the terminations.", "The slab is bare and stoichiometric. A learned potential (PET-OMat) chose its cut.", "The remaining notes are on the crystal's structure and ground state.", "r²SCAN binds monovalent Cu in oxides too weakly against divalent Cu and the metal, by about 0.1 eV for each Cu atom in our test against measurement. So it makes Cu₂O unstable against CuO and Cu, though the real one is stable.", "r²SCAN puts Cu's and Ag's filled d levels too high, so such a compound's gap is typically 0.8 to 1.5 eV too narrow, and can close."], "caution": "Some of these results are doubtful; see the notes after them.", "structure": {"cell": {"a": 2.864, "c": 11.775}, "sites": [["Ag", "1a", 0, 0, 0], ["Cu", "1d", "1/3", "2/3", 0.5], ["Al", "2i", "2/3", "1/3", 0.2606], ["O", "2g", 0, 0, 0.1794], ["O", "2h", "1/3", "2/3", 0.3421]], "relaxed_in": "r²SCAN", "starting_structure": "a calculated one from the Open Quantum Materials Database", "slab": {"atoms": 64, "thickness_A": 19.4, "surface_cell": {"a": 2.86, "b": 12.12, "gamma": 83.2}}}, "values": {"mean_surface_energy_J_per_m2": null, "ionisation_energy_eV": null, "electron_affinity_eV": null}, "ground_state": {"method": "r²SCAN", "program": "dft", "energy_above_hull_meV_per_atom": 27, "magnetic_order": "none"}, "notes_on_the_results": {"notes": ["As cut, the slab has an electric field inside, from a polar cut or from charge that passes between its sides, and it wasn't relaxed. Another termination of this face needn't have one. Such a field tilts a slab's levels, and makes its energy depend on its thickness. So its figures are unreliable, and none is given as a value."], "on_the_method": {"known_error": "None applies, since it gives no value."}}, "run_times": {"this_property": ["The learned potential PET-OMat, first guess at the structure, which DFT may not use (8 atoms): 10 s on 4 vCPUs (AMD EPYC).", "The learned potential PET-OMat, screening and relaxations of candidate slabs, 4 runs (at most 128 atoms): from 26 s (1 face) to 7.3 min (13 faces) on 16 vCPUs (AMD EPYC), summing to 11 min.", "r²SCAN single point, 10 runs: from 16 s (16 atoms, 209 k-points, cell with vacuum) to 7.3 min (112 atoms, 57 k-points, cell with vacuum) on 16 vCPUs, summing to 18 min.", "r²SCAN single point, 8 runs: from 8 s (8 atoms, 140 k-points) to 2.6 min (8 atoms, 3,021 k-points) on 4 vCPUs (AMD EPYC), summing to 6.0 min.", "r²SCAN relaxation in a fixed cell, 4 runs (cell with vacuum): from 19 s (40 atoms, 12 k-points, 4 steps) to 54 s (32 atoms, 104 k-points, 4 steps) on 16 vCPUs, summing to 2.2 min.", "r²SCAN relaxation in a fixed cell (16 atoms, 24 k-points, cell with vacuum, 5 steps): 18 s on 4 vCPUs (AMD EPYC).", "r²SCAN single point with band energies (64 atoms, 30 k-points, bands at 27 k-points, cell with vacuum): 54 s on 16 vCPUs (AMD EPYC).", "r²SCAN single point with band energies, 2 runs (8 atoms, bands at 1 k-point): 4 s (98 k-points) and 5 s (300 k-points) on 4 vCPUs (AMD EPYC).", "HSE06 single point with band energies (8 atoms, 300 k-points, bands at 4 k-points): 23 s on 16 vCPUs (AMD EPYC).", "HSE06 single point, 2 runs (cell with vacuum): 1.9 min (16 atoms, 35 k-points) and 7.3 min (40 atoms, 12 k-points) on 16 vCPUs (AMD EPYC).", "Together these used 12 vCPU-hours.", "These runs were for 4 cuts of its faces together."]}}